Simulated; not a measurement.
{"formula": "Ni2Pt", "space_group": "C2/m", "property": "plasma frequency and Fermi velocity", "method": {"name": "r²SCAN", "program": "The DFT code and BoltzTraP2 26.3.1", "known_error": "In our tests on 28 metals, its plasma frequencies missed the measured ones by 13% in the median and were mostly too high, most of all in the magnets Fe and FeSn, at 1.7 and 2.6 times the measured."}, "notes": ["BoltzTraP2 interpolated the bands from 2018 irreducible k-points. The sums over the Fermi surface are at 300 K, without spin–orbit coupling. The plasma frequency is Drude's, unscreened. All electrons are taken to have one mean free path λ, which isn't calculated. Correlations that make electrons heavier are left out.", "These are the figures of the magnetic order that is given, and can change much with that order.", "The remaining notes are on the crystal's structure and ground state.", "r²SCAN can give a metal moments that are too large, or that the real one lacks, and can choose the wrong order."], "values": {"plasma_frequency_eV": 5.92, "rms_fermi_velocity_1e5_m_per_s": 3.76, "resistivity_times_mean_free_path_1e-16_ohm_m2": 7.11, "lowest_plasma_frequency_eV": 5.29, "highest_plasma_frequency_eV": 6.56, "resistivity_times_mean_free_path_along_best_axis_1e-16_ohm_m2": 5.84, "resistivity_times_mean_free_path_along_worst_axis_1e-16_ohm_m2": 9.22, "spin_polarisation_of_current_percent": 32}, "structure": {"cell": {"a": 11.131, "b": 2.654, "c": 5.192, "beta": 104.52}, "sites": [["Ni", "4i", -0.0014, 0, 0.2329], ["Ni", "4i", 0.3389, 0, 0.9175], ["Pt", "4i", 0.3387, 0, 0.4083]], "relaxed_in": "r²SCAN", "starting_structure": "a calculated one from the Alexandria database"}, "ground_state": {"method": "r²SCAN", "program": "dft", "energy_above_hull_meV_per_atom": 38, "magnetic_order": "ferromagnetic"}, "notes_on_the_results": {"notes": ["The plasma frequency is 6.56 eV along b, 5.83 at 12° from c and 5.29 at 12° from the normal to the bc plane, with a root mean square of 5.92.", "The resistivity times λ is 5.84 × 10⁻¹⁶ Ω m² along b, 7.03 at 15° from c and 9.22 at 15° from the normal to the bc plane, with a harmonic mean of 7.11.", "The mean plasma frequency is 4.80 eV for the majority spin and 3.46 eV for the minority spin, which add in squares. In these sums the two spins have 0.15 and 1.02 states per eV and atom, with root-mean-square velocities of 8.63 and 2.35 × 10⁵ m/s. With one relaxation time, the current's spin polarisation is 32%, in favour of the majority spin.", "The remaining notes are on the crystal's structure and ground state.", "Another structure of this formula, one from Alexandria in space group Cmcm, lies 31 meV per atom below the crystal."]}, "run_times": {"this_property": ["r²SCAN single point with band energies, 9 runs (6 atoms, 1,280 k-points, spin-polarised): from 16 s to 45 s (both of those: bands at 320 k-points) on 16 vCPUs, summing to 4.5 min.", "BoltzTraP2, band interpolation and Boltzmann transport, 3 runs (6 atoms, 18 bands): from 17 s (262 irreducible k-points) to 46 s (2,018 irreducible k-points) on 4 vCPUs (AMD EPYC), summing to 82 s.", "Together these used 77 vCPU-minutes."]}}